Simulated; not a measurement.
{"material": "amorphous Ga₀.₉B₀.₁O₁.₅ on 4H-SiC", "family": "amorphous insulators on GaN and silicon carbide", "design": {"channel": "4H-SiC", "host": "Ga", "guest": "B", "share": 0.1, "nitrogen": 0}, "what": "one periodic stack of amorphous Ga₀.₉B₀.₁O₁.₅ and 4H-SiC(0001), with two interfaces", "formula": "Ga43B5C120H24O84Si120", "method": "Quenched from the melt with the learned potential PET-MAD, and partly relaxed in r²SCAN with the channel's inner planes held. The barriers use this stack's line-up, HSE06 edges for the channel, and dielectric-dependent PBE0 edges for the vibrating glass. The channel is two mirrored halves, whose backs are capped with hydrogen and face each other across a gap.", "check_against_measurements": {"summary": "Barriers for holes were compared with 18 photoemission values from three groups, mostly of simple oxides on GaN. A change of insulator within one group's values was 0.63 eV off, against 1.03 eV for predicting no change, but among the metal oxides alone it was hardly better than predicting no change. Barriers for electrons failed the same check (1.6 eV off, no better than no change), and oxynitrides, the interface's own dipole and the other properties are unchecked.", "properties": {"barrier for holes": {"bar": "missed, with an error in a change of 0.63 eV, where 0.5 was allowed and predicting no change gives 1.03", "least_change_taken_as_resolved": "0.65 eV"}}, "failed": {"barrier for electrons": "an error in a change of 1.63 eV, against a bar of 0.50 and 1.60 for predicting no change"}}, "known_limit": "Against 12 measured cases on GaN and SiC, ten of this method's conduction edges were within about 0.8 eV, as often high as low. MgO's was about 3 eV too low, and that of an oxide of Al and Ti 1.5 eV too high. So a change in the barrier for electrons between insulators was no better than predicting none.", "caveats": ["By our own rule, a cell is partly crystallised if its cations' strongest Bragg peak is over half a perfect crystal's. Glassy ones have 0.15 to 0.4 of it, and some lie between.", "The hybrid's gaps of these glasses can miss those of real films by about 2 eV either way. Silica's is 9.9 eV against a measured 8.9 (Afanas'ev and Stesmans, 2000), and MgO's barriers on GaN are 2.3 eV for holes and 0.1 for electrons, against a measured 1.2 and 2.8 (Supardan and colleagues, 2019)."], "quench_ps": 14.4, "partly_crystallised": false, "strongest_bragg_peak_of_the_cations": 0.289, "barriers_ev": {"electrons": -0.77, "holes": 2.76}, "r2scan_gap_at_one_k_point_ev": 2.071, "largest_force_left_ev_angstrom": 0.076, "structure_from_learned_potential": {"lattice_angstrom": [[9.228, 5.328, 0.0], [-9.228, 5.328, 0.0], [0.0, 0.0, 44.957]], "sites_fractional": [["Si", 0.9968, 0.5008, 0.6109], ["Si", 0.1675, 0.8411, 0.6119], ["Si", 0.9944, 0.0044, 0.6088], ["Si", 0.1702, 0.3348, 0.6102], ["Si", 0.3323, 0.6689, 0.6104], ["Si", 0.3353, 0.1692, 0.6104], ["Si", 0.4983, 0.5022, 0.6105], ["Si", 0.6637, 0.8341, 0.6089], ["Si", 0.5017, 0.003, 0.6089], ["Si", 0.6684, 0.3365, 0.6095], ["Si", 0.83, 0.6678, 0.6095], ["Si", 0.8339, 0.1669, 0.6079], ["C", 0.165, 0.6705, 0.5974], ["C", 0.3349, 0.0037, 0.596], ["C", 0.1674, 0.1673, 0.5962], ["C", 0.3331, 0.5021, 0.5959], ["C", 0.4978, 0.8351, 0.5954], ["C", 0.5002, 0.336, 0.5964], ["C", 0.6632, 0.6669, 0.5955], ["C", 0.8296, 0.9999, 0.594], ["C", 0.6682, 0.1697, 0.5956], ["C", 0.8327, 0.5019, 0.5953], ["C", 0.9988, 0.8374, 0.5968], ["C", 0.0026, 0.3352, 0.5962], ["Si", 0.1661, 0.6675, 0.5547], ["Si", 0.3333, 0.0004, 0.5539], ["Si", 0.167, 0.1668, 0.5539], ["Si", 0.3333, 0.5004, 0.5539], ["Si", 0.4993, 0.8334, 0.5536], ["Si", 0.5, 0.334, 0.554], ["Si", 0.6657, 0.6662, 0.5537], ["Si", 0.8326, 0.9996, 0.5529], ["Si", 0.6669, 0.1672, 0.5535], ["Si", 0.8333, 0.5003, 0.5537], ["Si", 1.0, 0.834, 0.5543], ["Si", 0.001, 0.3341, 0.554], ["C", 0.1667, 0.5, 0.5397], ["C", 0.3333, 0.8333, 0.5397], ["C", 0.1667, 1.0, 0.5397], ["C", 0.3333, 0.3333, 0.5397], ["C", 0.5, 0.6667, 0.5397], ["C", 0.5, 0.1667, 0.5397], ["C", 0.6667, 0.5, 0.5397], ["C", 0.8333, 0.8333, 0.5397], ["C", 0.6667, 1.0, 0.5397], ["C", 0.8333, 0.3333, 0.5397], ["C", 0.0, 0.6667, 0.5397], ["C", 0.0, 0.1667, 0.5397], ["Si", 0.1667, 0.5, 0.4976], ["Si", 0.3333, 0.8333, 0.4976], ["Si", 0.1667, 1.0, 0.4976], ["Si", 0.3333, 0.3333, 0.4976], ["Si", 0.5, 0.6667, 0.4976], ["Si", 0.5, 0.1667, 0.4976], ["Si", 0.6667, 0.5, 0.4976], ["Si", 0.8333, 0.8333, 0.4976], ["Si", 0.6667, 1.0, 0.4976], ["Si", 0.8333, 0.3333, 0.4976], ["Si", 0.0, 0.6667, 0.4976], ["Si", 0.0, 0.1667, 0.4976], ["C", 0.1667, 0.6667, 0.4835], ["C", 0.3333, 0.0, 0.4835], ["C", 0.1667, 0.1667, 0.4835], ["C", 0.3333, 0.5, 0.4835], ["C", 0.5, 0.8333, 0.4835], ["C", 0.5, 0.3333, 0.4835], ["C", 0.6667, 0.6667, 0.4835], ["C", 0.8333, 0.0, 0.4835], ["C", 0.6667, 0.1667, 0.4835], ["C", 0.8333, 0.5, 0.4835], ["C", 0.0, 0.8333, 0.4835], ["C", 0.0, 0.3333, 0.4835], ["Si", 0.1667, 0.6667, 0.4415], ["Si", 0.3333, 0.0, 0.4415], ["Si", 0.1667, 0.1667, 0.4415], ["Si", 0.3333, 0.5, 0.4415], ["Si", 0.5, 0.8333, 0.4415], ["Si", 0.5, 0.3333, 0.4415], ["Si", 0.6667, 0.6667, 0.4415], ["Si", 0.8333, 0.0, 0.4415], ["Si", 0.6667, 0.1667, 0.4415], ["Si", 0.8333, 0.5, 0.4415], ["Si", 0.0, 0.8333, 0.4415], ["Si", 0.0, 0.3333, 0.4415], ["C", 1.0, 0.5, 0.4277], ["C", 0.1667, 0.8333, 0.4277], ["C", 0.0, 0.0, 0.4277], ["C", 0.1667, 0.3333, 0.4277], ["C", 0.3333, 0.6667, 0.4277], ["C", 0.3333, 0.1667, 0.4277], ["C", 0.5, 0.5, 0.4277], ["C", 0.6667, 0.8333, 0.4277], ["C", 0.5, 1.0, 0.4277], ["C", 0.6667, 0.3333, 0.4277], ["C", 0.8333, 0.6667, 0.4277], ["C", 0.8333, 0.1667, 0.4277], ["Si", 1.0, 0.5, 0.3855], ["Si", 0.1667, 0.8333, 0.3855], ["Si", 0.0, 0.0, 0.3855], ["Si", 0.1667, 0.3333, 0.3855], ["Si", 0.3333, 0.6667, 0.3855], ["Si", 0.3333, 0.1667, 0.3855], ["Si", 0.5, 0.5, 0.3855], ["Si", 0.6667, 0.8333, 0.3855], ["Si", 0.5, 1.0, 0.3855], ["Si", 0.6667, 0.3333, 0.3855], ["Si", 0.8333, 0.6667, 0.3855], ["Si", 0.8333, 0.1667, 0.3855], ["C", 0.1667, 0.6667, 0.3715], ["C", 0.3333, 0.0, 0.3715], ["C", 0.1667, 0.1667, 0.3715], ["C", 0.3333, 0.5, 0.3715], ["C", 0.5, 0.8333, 0.3715], ["C", 0.5, 0.3333, 0.3715], ["C", 0.6667, 0.6667, 0.3715], ["C", 0.8333, 0.0, 0.3715], ["C", 0.6667, 0.1667, 0.3715], ["C", 0.8333, 0.5, 0.3715], ["C", 0.0, 0.8333, 0.3715], ["C", 0.0, 0.3333, 0.3715], ["H", 0.1667, 0.6667, 0.3477], ["H", 0.3333, 0.0, 0.3477], ["H", 0.1667, 0.1667, 0.3477], ["H", 0.3333, 0.5, 0.3477], ["H", 0.5, 0.8333, 0.3477], ["H", 0.5, 0.3333, 0.3477], ["H", 0.6667, 0.6667, 0.3477], ["H", 0.8333, 0.0, 0.3477], ["H", 0.6667, 0.1667, 0.3477], ["H", 0.8333, 0.5, 0.3477], ["H", 0.0, 0.8333, 0.3477], ["H", 0.0, 0.3333, 0.3477], ["Si", 0.0007, 0.5041, 0.9985], ["Si", 0.167, 0.8365, 0.9998], ["Si", 0.0032, 0.0038, 0.9997], ["Si", 0.1692, 0.3383, 0.0001], ["Si", 0.3366, 0.671, 0.9993], ["Si", 0.3349, 0.1678, 0.0011], ["Si", 0.5028, 0.5025, 0.0001], ["Si", 0.6742, 0.8366, 0.9976], ["Si", 0.4999, 0.0009, 0.0011], ["Si", 0.6661, 0.3317, 0.0013], ["Si", 0.8338, 0.6706, 0.9975], ["Si", 0.8364, 0.1694, 0.9997], ["C", 0.168, 0.669, 0.0133], ["C", 0.3344, 0.0016, 0.0147], ["C", 0.1689, 0.1703, 0.0138], ["C", 0.3355, 0.5038, 0.0136], ["C", 0.5044, 0.8355, 0.013], ["C", 0.5009, 0.3344, 0.0147], ["C", 0.6686, 0.6693, 0.0134], ["C", 0.837, 0.004, 0.0135], ["C", 0.669, 0.1667, 0.0142], ["C", 0.8334, 0.5024, 0.0126], ["C", 0.9998, 0.8355, 0.0136], ["C", 0.0009, 0.3368, 0.0134], ["Si", 0.1667, 0.6669, 0.0555], ["Si", 0.3333, 0.0001, 0.0563], ["Si", 0.1668, 0.1671, 0.0559], ["Si", 0.3337, 0.5009, 0.0557], ["Si", 0.5009, 0.8332, 0.0555], ["Si", 0.5001, 0.3336, 0.0563], ["Si", 0.6674, 0.6675, 0.0554], ["Si", 0.8339, 0.0004, 0.0556], ["Si", 0.6673, 0.1665, 0.0562], ["Si", 0.8336, 0.5011, 0.0553], ["Si", 0.9994, 0.8334, 0.0555], ["Si", 1.0, 0.334, 0.0557], ["C", 0.1667, 0.5, 0.0699], ["C", 0.3333, 0.8333, 0.0699], ["C", 0.1667, 1.0, 0.0699], ["C", 0.3333, 0.3333, 0.0699], ["C", 0.5, 0.6667, 0.0699], ["C", 0.5, 0.1667, 0.0699], ["C", 0.6667, 0.5, 0.0699], ["C", 0.8333, 0.8333, 0.0699], ["C", 0.6667, 1.0, 0.0699], ["C", 0.8333, 0.3333, 0.0699], ["C", 0.0, 0.6667, 0.0699], ["C", 0.0, 0.1667, 0.0699], ["Si", 0.1667, 0.5, 0.112], ["Si", 0.3333, 0.8333, 0.112], ["Si", 0.1667, 1.0, 0.112], ["Si", 0.3333, 0.3333, 0.112], ["Si", 0.5, 0.6667, 0.112], ["Si", 0.5, 0.1667, 0.112], ["Si", 0.6667, 0.5, 0.112], ["Si", 0.8333, 0.8333, 0.112], ["Si", 0.6667, 1.0, 0.112], ["Si", 0.8333, 0.3333, 0.112], ["Si", 0.0, 0.6667, 0.112], ["Si", 0.0, 0.1667, 0.112], ["C", 0.1667, 0.6667, 0.126], ["C", 0.3333, 0.0, 0.126], ["C", 0.1667, 0.1667, 0.126], ["C", 0.3333, 0.5, 0.126], ["C", 0.5, 0.8333, 0.126], ["C", 0.5, 0.3333, 0.126], ["C", 0.6667, 0.6667, 0.126], ["C", 0.8333, 0.0, 0.126], ["C", 0.6667, 0.1667, 0.126], ["C", 0.8333, 0.5, 0.126], ["C", 0.0, 0.8333, 0.126], ["C", 0.0, 0.3333, 0.126], ["Si", 0.1667, 0.6667, 0.168], ["Si", 0.3333, 0.0, 0.168], ["Si", 0.1667, 0.1667, 0.168], ["Si", 0.3333, 0.5, 0.168], ["Si", 0.5, 0.8333, 0.168], ["Si", 0.5, 0.3333, 0.168], ["Si", 0.6667, 0.6667, 0.168], ["Si", 0.8333, 0.0, 0.168], ["Si", 0.6667, 0.1667, 0.168], ["Si", 0.8333, 0.5, 0.168], ["Si", 0.0, 0.8333, 0.168], ["Si", 0.0, 0.3333, 0.168], ["C", 1.0, 0.5, 0.1819], ["C", 0.1667, 0.8333, 0.1819], ["C", 0.0, 0.0, 0.1819], ["C", 0.1667, 0.3333, 0.1819], ["C", 0.3333, 0.6667, 0.1819], ["C", 0.3333, 0.1667, 0.1819], ["C", 0.5, 0.5, 0.1819], ["C", 0.6667, 0.8333, 0.1819], ["C", 0.5, 1.0, 0.1819], ["C", 0.6667, 0.3333, 0.1819], ["C", 0.8333, 0.6667, 0.1819], ["C", 0.8333, 0.1667, 0.1819], ["Si", 1.0, 0.5, 0.224], ["Si", 0.1667, 0.8333, 0.224], ["Si", 0.0, 0.0, 0.224], ["Si", 0.1667, 0.3333, 0.224], ["Si", 0.3333, 0.6667, 0.224], ["Si", 0.3333, 0.1667, 0.224], ["Si", 0.5, 0.5, 0.224], ["Si", 0.6667, 0.8333, 0.224], ["Si", 0.5, 1.0, 0.224], ["Si", 0.6667, 0.3333, 0.224], ["Si", 0.8333, 0.6667, 0.224], ["Si", 0.8333, 0.1667, 0.224], ["C", 0.1667, 0.6667, 0.2381], ["C", 0.3333, 0.0, 0.2381], ["C", 0.1667, 0.1667, 0.2381], ["C", 0.3333, 0.5, 0.2381], ["C", 0.5, 0.8333, 0.2381], ["C", 0.5, 0.3333, 0.2381], ["C", 0.6667, 0.6667, 0.2381], ["C", 0.8333, 0.0, 0.2381], ["C", 0.6667, 0.1667, 0.2381], ["C", 0.8333, 0.5, 0.2381], ["C", 0.0, 0.8333, 0.2381], ["C", 0.0, 0.3333, 0.2381], ["H", 0.1667, 0.6667, 0.2619], ["H", 0.3333, 0.0, 0.2619], ["H", 0.1667, 0.1667, 0.2619], ["H", 0.3333, 0.5, 0.2619], ["H", 0.5, 0.8333, 0.2619], ["H", 0.5, 0.3333, 0.2619], ["H", 0.6667, 0.6667, 0.2619], ["H", 0.8333, 0.0, 0.2619], ["H", 0.6667, 0.1667, 0.2619], ["H", 0.8333, 0.5, 0.2619], ["H", 0.0, 0.8333, 0.2619], ["H", 0.0, 0.3333, 0.2619], ["O", 0.1187, 0.8211, 0.8592], ["O", 0.8888, 0.3623, 0.704], ["O", 0.3642, 0.8813, 0.838], ["O", 0.9466, 0.1349, 0.689], ["Ga", 0.0751, 0.4564, 0.7225], ["O", 0.8387, 0.1553, 0.6447], ["B", 0.5829, 0.6953, 0.7977], ["O", 0.1949, 0.4317, 0.6976], ["O", 0.5089, 0.8623, 0.7493], ["O", 0.5012, 0.4891, 0.9641], ["Ga", 0.4561, 0.9867, 0.7291], ["O", 0.1814, 0.8086, 0.7831], ["Ga", 0.1718, 0.2448, 0.6838], ["O", 0.82, 0.6583, 0.6448], ["Ga", 0.328, 0.5625, 0.8727], ["O", 0.0057, 0.5133, 0.9623], ["O", 0.3421, 0.6682, 0.6464], ["O", 0.2948, 0.9524, 0.9145], ["Ga", 0.3484, 0.047, 0.8482], ["Ga", 0.5343, 0.8726, 0.8318], ["O", 0.8946, 0.048, 0.9094], ["O", 0.1822, 0.1688, 0.7552], ["O", 0.1892, 0.3375, 0.6468], ["O", 0.612, 0.9984, 0.6924], ["O", 0.1751, 0.8524, 0.9641], ["O", 0.1589, 0.587, 0.7921], ["Ga", 0.2133, 0.2195, 0.8348], ["O", 0.5405, 0.1946, 0.8546], ["Ga", 0.5052, 0.3378, 0.9475], ["O", 0.0022, 0.9155, 0.789], ["Ga", 0.8288, 0.1864, 0.7232], ["O", 0.8368, 0.1756, 0.962], ["Ga", 0.3553, 0.3371, 0.7413], ["O", 0.1353, 0.0576, 0.6946], ["O", 0.6578, 0.1439, 0.7453], ["Ga", 0.328, 0.3072, 0.894], ["O", 0.7261, 0.5413, 0.868], ["O", 0.3849, 0.0713, 0.7569], ["O", 0.2539, 0.1224, 0.8704], ["O", 0.1701, 0.1708, 0.9178], ["O", 0.6801, 0.4696, 0.6924], ["Ga", 0.6863, 0.2263, 0.8266], ["O", 0.0092, 0.8575, 0.7394], ["O", 0.4838, 0.6701, 0.6998], ["O", 0.5014, 0.006, 0.9643], ["O", 0.8146, 0.3204, 0.857], ["O", 0.4859, 0.4915, 0.648], ["Ga", 0.9531, 0.9769, 0.7158], ["O", 0.5279, 0.3757, 0.7587], ["Ga", 0.6731, 0.5257, 0.7844], ["Ga", 0.6512, 0.6671, 0.8626], ["Ga", 0.5133, 0.343, 0.6709], ["O", 0.5119, 0.0094, 0.6453], ["O", 0.697, 0.8456, 0.962], ["Ga", 0.3486, 0.5359, 0.6705], ["O", 0.6, 0.0603, 0.8036], ["O", 0.7077, 0.9909, 0.8545], ["Ga", 0.046, 0.0311, 0.8867], ["O", 0.6163, 0.6031, 0.8161], ["Ga", 0.7047, 0.9382, 0.8943], ["O", 0.6722, 0.8544, 0.8039], ["Ga", 0.9279, 0.4432, 0.9259], ["Ga", 0.2065, 0.0175, 0.7777], ["Ga", 0.4793, 0.6783, 0.7415], ["Ga", 0.6922, 0.9996, 0.7737], ["Ga", 0.6587, 0.346, 0.8814], ["O", 0.8572, 0.6607, 0.772], ["O", 0.4377, 0.6752, 0.8035], ["B", 0.9443, 0.8032, 0.769], ["O", 0.3467, 0.4881, 0.9089], ["Ga", 0.8407, 0.4514, 0.6739], ["O", 0.6476, 0.3073, 0.9647], ["Ga", 0.3913, 0.8608, 0.9333], ["Ga", 0.1783, 0.7256, 0.8271], ["Ga", 0.0177, 0.1972, 0.9368], ["Ga", 0.8214, 0.8106, 0.9367], ["Ga", 0.8518, 0.9833, 0.8291], ["O", 0.9953, 0.3075, 0.7491], ["O", 0.368, 0.3287, 0.6994], ["O", 0.1661, 0.3456, 0.9636], ["O", 0.9706, 0.5948, 0.8286], ["Ga", 0.6293, 0.8375, 0.6827], ["O", 0.3404, 0.6782, 0.9625], ["O", 0.6654, 0.333, 0.6463], ["O", 0.2876, 0.1124, 0.8137], ["O", 0.6682, 0.8363, 0.6445], ["Ga", 0.0919, 0.7638, 0.7182], ["O", 0.177, 0.8683, 0.6474], ["B", 0.9168, 0.1039, 0.6586], ["O", 0.6853, 0.3531, 0.7974], ["O", 0.0149, 0.8721, 0.9122], ["Ga", 0.181, 0.0047, 0.9405], ["O", 0.9516, 0.6472, 0.6938], ["O", 0.9811, 0.4871, 0.6464], ["O", 0.7448, 0.3013, 0.9143], ["O", 0.0523, 0.3739, 0.9165], ["O", 0.8762, 0.1085, 0.7969], ["O", 0.3218, 0.4933, 0.7523], ["O", 0.4831, 0.1209, 0.6892], ["O", 0.6077, 0.6675, 0.7669], ["Ga", 0.9886, 0.4808, 0.8592], ["Ga", 0.1399, 0.7762, 0.8992], ["Ga", 0.6662, 0.1423, 0.9409], ["O", 0.2653, 0.6942, 0.9101], ["Ga", 0.9131, 0.6969, 0.852], ["O", 0.3475, 0.1789, 0.6477], ["O", 0.7009, 0.7638, 0.9026], ["O", 0.3263, 0.3897, 0.8569], ["O", 0.0238, 0.1037, 0.85], ["O", 0.5033, 0.3282, 0.9072], ["Ga", 0.2674, 0.0107, 0.6756], ["B", 0.542, 0.0493, 0.6739], ["B", 0.1557, 0.6795, 0.7718], ["O", 0.2766, 0.8879, 0.7066], ["O", 0.8378, 0.8167, 0.849], ["O", 0.9789, 0.5789, 0.8949], ["O", 0.1768, 0.3193, 0.8038], ["O", 0.5044, 0.7156, 0.8609], ["O", 0.7869, 0.8228, 0.6983], ["O", 0.3393, 0.1691, 0.9639], ["Ga", 0.232, 0.5202, 0.9355], ["O", 0.9796, 0.033, 0.6449], ["O", 0.8344, 0.025, 0.7402], ["Ga", 0.792, 0.6659, 0.6842], ["O", 0.1264, 0.6369, 0.7418], ["Ga", 0.5635, 0.2227, 0.7693], ["O", 0.1831, 0.5657, 0.851], ["Ga", 0.2787, 0.5079, 0.793], ["Ga", 0.0409, 0.2003, 0.7745], ["O", 0.0141, 0.0151, 0.9628], ["O", 0.8363, 0.6783, 0.9613], ["O", 0.5808, 0.9801, 0.9148]]}, "structure_after_r2scan": {"lattice_angstrom": [[9.228, 5.328, 0.0], [-9.228, 5.328, 0.0], [0.0, 0.0, 44.957]], "sites_fractional": [["Si", 0.9958, 0.4975, 0.611], ["Si", 0.1668, 0.8377, 0.6118], ["Si", 0.9942, 0.002, 0.6087], ["Si", 0.1692, 0.3319, 0.6099], ["Si", 0.3317, 0.6661, 0.6106], ["Si", 0.3344, 0.1658, 0.6102], ["Si", 0.4981, 0.4992, 0.6102], ["Si", 0.6637, 0.8315, 0.6087], ["Si", 0.501, 0.9996, 0.6087], ["Si", 0.6679, 0.3334, 0.6093], ["Si", 0.8297, 0.6651, 0.6096], ["Si", 0.8331, 0.1643, 0.608], ["C", 0.1643, 0.6675, 0.5977], ["C", 0.3343, 0.0007, 0.5961], ["C", 0.1671, 0.1649, 0.5961], ["C", 0.3326, 0.4997, 0.596], ["C", 0.4973, 0.8322, 0.5955], ["C", 0.4997, 0.3332, 0.5964], ["C", 0.6632, 0.6645, 0.5956], ["C", 0.8293, 0.9978, 0.594], ["C", 0.6675, 0.1669, 0.5956], ["C", 0.8323, 0.4995, 0.5954], ["C", 0.9983, 0.8349, 0.597], ["C", 0.0017, 0.3327, 0.5963], ["Si", 0.1661, 0.667, 0.5547], ["Si", 0.3332, 0.9999, 0.5539], ["Si", 0.1669, 0.1663, 0.5538], ["Si", 0.3332, 0.5001, 0.5539], ["Si", 0.4991, 0.8328, 0.5536], ["Si", 0.5, 0.3335, 0.5539], ["Si", 0.6656, 0.6658, 0.5537], ["Si", 0.8324, 0.9992, 0.5529], ["Si", 0.667, 0.1668, 0.5534], ["Si", 0.8332, 0.4999, 0.5537], ["Si", 0.9998, 0.8336, 0.5542], ["Si", 0.0008, 0.3336, 0.5539], ["C", 0.1667, 0.5, 0.5397], ["C", 0.3333, 0.8333, 0.5397], ["C", 0.1667, 1.0, 0.5397], ["C", 0.3333, 0.3333, 0.5397], ["C", 0.5, 0.6667, 0.5397], ["C", 0.5, 0.1667, 0.5397], ["C", 0.6667, 0.5, 0.5397], ["C", 0.8333, 0.8333, 0.5397], ["C", 0.6667, 1.0, 0.5397], ["C", 0.8333, 0.3333, 0.5397], ["C", 0.0, 0.6667, 0.5397], ["C", 0.0, 0.1667, 0.5397], ["Si", 0.1667, 0.5, 0.4976], ["Si", 0.3333, 0.8333, 0.4976], ["Si", 0.1667, 1.0, 0.4976], ["Si", 0.3333, 0.3333, 0.4976], ["Si", 0.5, 0.6667, 0.4976], ["Si", 0.5, 0.1667, 0.4976], ["Si", 0.6667, 0.5, 0.4976], ["Si", 0.8333, 0.8333, 0.4976], ["Si", 0.6667, 1.0, 0.4976], ["Si", 0.8333, 0.3333, 0.4976], ["Si", 0.0, 0.6667, 0.4976], ["Si", 0.0, 0.1667, 0.4976], ["C", 0.1667, 0.6667, 0.4835], ["C", 0.3333, 0.0, 0.4835], ["C", 0.1667, 0.1667, 0.4835], ["C", 0.3333, 0.5, 0.4835], ["C", 0.5, 0.8333, 0.4835], ["C", 0.5, 0.3333, 0.4835], ["C", 0.6667, 0.6667, 0.4835], ["C", 0.8333, 0.0, 0.4835], ["C", 0.6667, 0.1667, 0.4835], ["C", 0.8333, 0.5, 0.4835], ["C", 0.0, 0.8333, 0.4835], ["C", 0.0, 0.3333, 0.4835], ["Si", 0.1667, 0.6667, 0.4415], ["Si", 0.3333, 0.0, 0.4415], ["Si", 0.1667, 0.1667, 0.4415], ["Si", 0.3333, 0.5, 0.4415], ["Si", 0.5, 0.8333, 0.4415], ["Si", 0.5, 0.3333, 0.4415], ["Si", 0.6667, 0.6667, 0.4415], ["Si", 0.8333, 0.0, 0.4415], ["Si", 0.6667, 0.1667, 0.4415], ["Si", 0.8333, 0.5, 0.4415], ["Si", 0.0, 0.8333, 0.4415], ["Si", 0.0, 0.3333, 0.4415], ["C", 1.0, 0.5, 0.4277], ["C", 0.1667, 0.8333, 0.4277], ["C", 0.0, 0.0, 0.4277], ["C", 0.1667, 0.3333, 0.4277], ["C", 0.3333, 0.6667, 0.4277], ["C", 0.3333, 0.1667, 0.4277], ["C", 0.5, 0.5, 0.4277], ["C", 0.6667, 0.8333, 0.4277], ["C", 0.5, 1.0, 0.4277], ["C", 0.6667, 0.3333, 0.4277], ["C", 0.8333, 0.6667, 0.4277], ["C", 0.8333, 0.1667, 0.4277], ["Si", 1.0, 0.5, 0.3855], ["Si", 0.1667, 0.8333, 0.3855], ["Si", 0.0, 0.0, 0.3855], ["Si", 0.1667, 0.3333, 0.3855], ["Si", 0.3333, 0.6667, 0.3855], ["Si", 0.3333, 0.1667, 0.3855], ["Si", 0.5, 0.5, 0.3855], ["Si", 0.6667, 0.8333, 0.3855], ["Si", 0.5, 1.0, 0.3855], ["Si", 0.6667, 0.3333, 0.3855], ["Si", 0.8333, 0.6667, 0.3855], ["Si", 0.8333, 0.1667, 0.3855], ["C", 0.1667, 0.6667, 0.3715], ["C", 0.3333, 0.0, 0.3715], ["C", 0.1667, 0.1667, 0.3715], ["C", 0.3333, 0.5, 0.3715], ["C", 0.5, 0.8333, 0.3715], ["C", 0.5, 0.3333, 0.3715], ["C", 0.6667, 0.6667, 0.3715], ["C", 0.8333, 0.0, 0.3715], ["C", 0.6667, 0.1667, 0.3715], ["C", 0.8333, 0.5, 0.3715], ["C", 0.0, 0.8333, 0.3715], ["C", 0.0, 0.3333, 0.3715], ["H", 0.1667, 0.6667, 0.3477], ["H", 0.3333, 0.0, 0.3477], ["H", 0.1667, 0.1667, 0.3477], ["H", 0.3333, 0.5, 0.3477], ["H", 0.5, 0.8333, 0.3477], ["H", 0.5, 0.3333, 0.3477], ["H", 0.6667, 0.6667, 0.3477], ["H", 0.8333, 0.0, 0.3477], ["H", 0.6667, 0.1667, 0.3477], ["H", 0.8333, 0.5, 0.3477], ["H", 0.0, 0.8333, 0.3477], ["H", 0.0, 0.3333, 0.3477], ["Si", 0.9998, 0.5016, 0.9985], ["Si", 0.1659, 0.8341, 0.0002], ["Si", 0.0018, 0.0014, 1.0], ["Si", 0.168, 0.3358, 0.0001], ["Si", 0.3354, 0.6685, 0.9994], ["Si", 0.3336, 0.1655, 0.0012], ["Si", 0.5018, 0.5002, 0.9999], ["Si", 0.6726, 0.8341, 0.998], ["Si", 0.4984, 0.9985, 0.0013], ["Si", 0.6655, 0.3297, 0.0013], ["Si", 0.8328, 0.6677, 0.998], ["Si", 0.8351, 0.1669, 0.9999], ["C", 0.1671, 0.6668, 0.0132], ["C", 0.3333, 0.9997, 0.0148], ["C", 0.1679, 0.1684, 0.0138], ["C", 0.3347, 0.5016, 0.0134], ["C", 0.5031, 0.8334, 0.013], ["C", 0.5001, 0.3324, 0.0145], ["C", 0.6674, 0.6669, 0.0135], ["C", 0.8357, 0.0017, 0.0135], ["C", 0.6679, 0.1647, 0.0141], ["C", 0.8329, 0.5001, 0.0126], ["C", 0.9989, 0.8334, 0.0137], ["C", 0.0001, 0.3347, 0.0133], ["Si", 0.1665, 0.6664, 0.0555], ["Si", 0.3331, 0.9998, 0.0564], ["Si", 0.1666, 0.1669, 0.056], ["Si", 0.3336, 0.5005, 0.0557], ["Si", 0.5007, 0.8328, 0.0555], ["Si", 0.5, 0.3333, 0.0563], ["Si", 0.6669, 0.6669, 0.0554], ["Si", 0.8337, 0.0001, 0.0557], ["Si", 0.6671, 0.1661, 0.0562], ["Si", 0.8334, 0.5005, 0.0554], ["Si", 0.9992, 0.8331, 0.0556], ["Si", 0.9998, 0.3336, 0.0557], ["C", 0.1667, 0.5, 0.0699], ["C", 0.3333, 0.8333, 0.0699], ["C", 0.1667, 1.0, 0.0699], ["C", 0.3333, 0.3333, 0.0699], ["C", 0.5, 0.6667, 0.0699], ["C", 0.5, 0.1667, 0.0699], ["C", 0.6667, 0.5, 0.0699], ["C", 0.8333, 0.8333, 0.0699], ["C", 0.6667, 1.0, 0.0699], ["C", 0.8333, 0.3333, 0.0699], ["C", 0.0, 0.6667, 0.0699], ["C", 0.0, 0.1667, 0.0699], ["Si", 0.1667, 0.5, 0.112], ["Si", 0.3333, 0.8333, 0.112], ["Si", 0.1667, 1.0, 0.112], ["Si", 0.3333, 0.3333, 0.112], ["Si", 0.5, 0.6667, 0.112], ["Si", 0.5, 0.1667, 0.112], ["Si", 0.6667, 0.5, 0.112], ["Si", 0.8333, 0.8333, 0.112], ["Si", 0.6667, 1.0, 0.112], ["Si", 0.8333, 0.3333, 0.112], ["Si", 0.0, 0.6667, 0.112], ["Si", 0.0, 0.1667, 0.112], ["C", 0.1667, 0.6667, 0.126], ["C", 0.3333, 0.0, 0.126], ["C", 0.1667, 0.1667, 0.126], ["C", 0.3333, 0.5, 0.126], ["C", 0.5, 0.8333, 0.126], ["C", 0.5, 0.3333, 0.126], ["C", 0.6667, 0.6667, 0.126], ["C", 0.8333, 0.0, 0.126], ["C", 0.6667, 0.1667, 0.126], ["C", 0.8333, 0.5, 0.126], ["C", 0.0, 0.8333, 0.126], ["C", 0.0, 0.3333, 0.126], ["Si", 0.1667, 0.6667, 0.168], ["Si", 0.3333, 0.0, 0.168], ["Si", 0.1667, 0.1667, 0.168], ["Si", 0.3333, 0.5, 0.168], ["Si", 0.5, 0.8333, 0.168], ["Si", 0.5, 0.3333, 0.168], ["Si", 0.6667, 0.6667, 0.168], ["Si", 0.8333, 0.0, 0.168], ["Si", 0.6667, 0.1667, 0.168], ["Si", 0.8333, 0.5, 0.168], ["Si", 0.0, 0.8333, 0.168], ["Si", 0.0, 0.3333, 0.168], ["C", 1.0, 0.5, 0.1819], ["C", 0.1667, 0.8333, 0.1819], ["C", 0.0, 0.0, 0.1819], ["C", 0.1667, 0.3333, 0.1819], ["C", 0.3333, 0.6667, 0.1819], ["C", 0.3333, 0.1667, 0.1819], ["C", 0.5, 0.5, 0.1819], ["C", 0.6667, 0.8333, 0.1819], ["C", 0.5, 1.0, 0.1819], ["C", 0.6667, 0.3333, 0.1819], ["C", 0.8333, 0.6667, 0.1819], ["C", 0.8333, 0.1667, 0.1819], ["Si", 1.0, 0.5, 0.224], ["Si", 0.1667, 0.8333, 0.224], ["Si", 0.0, 0.0, 0.224], ["Si", 0.1667, 0.3333, 0.224], ["Si", 0.3333, 0.6667, 0.224], ["Si", 0.3333, 0.1667, 0.224], ["Si", 0.5, 0.5, 0.224], ["Si", 0.6667, 0.8333, 0.224], ["Si", 0.5, 1.0, 0.224], ["Si", 0.6667, 0.3333, 0.224], ["Si", 0.8333, 0.6667, 0.224], ["Si", 0.8333, 0.1667, 0.224], ["C", 0.1667, 0.6667, 0.2381], ["C", 0.3333, 0.0, 0.2381], ["C", 0.1667, 0.1667, 0.2381], ["C", 0.3333, 0.5, 0.2381], ["C", 0.5, 0.8333, 0.2381], ["C", 0.5, 0.3333, 0.2381], ["C", 0.6667, 0.6667, 0.2381], ["C", 0.8333, 0.0, 0.2381], ["C", 0.6667, 0.1667, 0.2381], ["C", 0.8333, 0.5, 0.2381], ["C", 0.0, 0.8333, 0.2381], ["C", 0.0, 0.3333, 0.2381], ["H", 0.1667, 0.6667, 0.2619], ["H", 0.3333, 0.0, 0.2619], ["H", 0.1667, 0.1667, 0.2619], ["H", 0.3333, 0.5, 0.2619], ["H", 0.5, 0.8333, 0.2619], ["H", 0.5, 0.3333, 0.2619], ["H", 0.6667, 0.6667, 0.2619], ["H", 0.8333, 0.0, 0.2619], ["H", 0.6667, 0.1667, 0.2619], ["H", 0.8333, 0.5, 0.2619], ["H", 0.0, 0.8333, 0.2619], ["H", 0.0, 0.3333, 0.2619], ["O", 0.1164, 0.8059, 0.8595], ["O", 0.885, 0.3501, 0.7048], ["O", 0.3603, 0.8618, 0.8382], ["O", 0.94, 0.1226, 0.6893], ["Ga", 0.0722, 0.4422, 0.7229], ["O", 0.8373, 0.1518, 0.645], ["B", 0.5811, 0.6759, 0.7976], ["O", 0.1905, 0.4191, 0.6975], ["O", 0.507, 0.8442, 0.7496], ["O", 0.5003, 0.4856, 0.9638], ["Ga", 0.4538, 0.9669, 0.729], ["O", 0.1793, 0.7954, 0.7827], ["Ga", 0.169, 0.2328, 0.6829], ["O", 0.8182, 0.6543, 0.6449], ["Ga", 0.3245, 0.543, 0.8718], ["O", 0.0054, 0.5082, 0.9621], ["O", 0.3406, 0.663, 0.6467], ["O", 0.2922, 0.9441, 0.9149], ["Ga", 0.3394, 0.0254, 0.8488], ["Ga", 0.5319, 0.8552, 0.8315], ["O", 0.8906, 0.0379, 0.9098], ["O", 0.183, 0.1528, 0.7557], ["O", 0.1901, 0.3333, 0.6468], ["O", 0.5978, 0.9774, 0.6928], ["O", 0.173, 0.8477, 0.9644], ["O", 0.1609, 0.5759, 0.7924], ["Ga", 0.2089, 0.2008, 0.835], ["O", 0.5326, 0.1749, 0.8546], ["Ga", 0.5038, 0.3332, 0.9479], ["O", 0.9999, 0.8991, 0.7886], ["Ga", 0.8297, 0.1732, 0.7234], ["O", 0.8346, 0.1703, 0.962], ["Ga", 0.3517, 0.3203, 0.7407], ["O", 0.131, 0.0457, 0.6946], ["O", 0.6578, 0.1271, 0.7454], ["Ga", 0.324, 0.2931, 0.8944], ["O", 0.7194, 0.5244, 0.8689], ["O", 0.3851, 0.0533, 0.7571], ["O", 0.2493, 0.1067, 0.8707], ["O", 0.165, 0.1606, 0.9178], ["O", 0.6759, 0.4586, 0.6926], ["Ga", 0.6774, 0.2062, 0.8265], ["O", 0.0037, 0.8405, 0.7388], ["O", 0.4785, 0.6534, 0.6994], ["O", 0.4982, 0.0012, 0.9643], ["O", 0.8064, 0.3036, 0.8568], ["O", 0.4849, 0.486, 0.648], ["Ga", 0.9484, 0.961, 0.7154], ["O", 0.5265, 0.361, 0.7575], ["Ga", 0.6713, 0.509, 0.7839], ["Ga", 0.6499, 0.6544, 0.8646], ["Ga", 0.511, 0.3371, 0.67], ["O", 0.5099, 0.0025, 0.6452], ["O", 0.6944, 0.8418, 0.9622], ["Ga", 0.3409, 0.5237, 0.6694], ["O", 0.598, 0.0372, 0.8044], ["O", 0.7041, 0.9709, 0.8548], ["Ga", 0.0412, 0.019, 0.8874], ["O", 0.6144, 0.5836, 0.8157], ["Ga", 0.701, 0.9281, 0.895], ["O", 0.6708, 0.835, 0.804], ["Ga", 0.922, 0.4331, 0.9264], ["Ga", 0.206, 0.9996, 0.7778], ["Ga", 0.4784, 0.6609, 0.7409], ["Ga", 0.6909, 0.9812, 0.7739], ["Ga", 0.6504, 0.3272, 0.8815], ["O", 0.8564, 0.6435, 0.7719], ["O", 0.436, 0.656, 0.8035], ["B", 0.942, 0.7864, 0.7688], ["O", 0.3387, 0.4742, 0.9087], ["Ga", 0.8374, 0.4379, 0.674], ["O", 0.6469, 0.3041, 0.9646], ["Ga", 0.3872, 0.8515, 0.934], ["Ga", 0.1742, 0.7049, 0.8282], ["Ga", 0.0139, 0.1889, 0.9373], ["Ga", 0.8169, 0.8035, 0.9379], ["Ga", 0.8483, 0.9636, 0.8292], ["O", 0.996, 0.2923, 0.7492], ["O", 0.3638, 0.3145, 0.6992], ["O", 0.1636, 0.3401, 0.9633], ["O", 0.9669, 0.5764, 0.8295], ["Ga", 0.6218, 0.8208, 0.6821], ["O", 0.3396, 0.6732, 0.9624], ["O", 0.6637, 0.3271, 0.6463], ["O", 0.2813, 0.0918, 0.8142], ["O", 0.6709, 0.8353, 0.6444], ["Ga", 0.0896, 0.7489, 0.718], ["O", 0.1758, 0.8617, 0.6476], ["B", 0.9126, 0.0968, 0.6586], ["O", 0.6791, 0.332, 0.7968], ["O", 0.0123, 0.8615, 0.9126], ["Ga", 0.1798, 0.9985, 0.9411], ["O", 0.9479, 0.6336, 0.6938], ["O", 0.979, 0.48, 0.6466], ["O", 0.7405, 0.2888, 0.9141], ["O", 0.0456, 0.3637, 0.9162], ["O", 0.875, 0.0898, 0.7971], ["O", 0.3202, 0.4766, 0.7523], ["O", 0.4781, 0.1086, 0.6895], ["O", 0.6065, 0.6508, 0.7665], ["Ga", 0.9822, 0.4611, 0.8604], ["Ga", 0.1354, 0.7666, 0.9001], ["Ga", 0.6624, 0.133, 0.9413], ["O", 0.2582, 0.6848, 0.9107], ["Ga", 0.9084, 0.6767, 0.8531], ["O", 0.3457, 0.1726, 0.6478], ["O", 0.6974, 0.7535, 0.9035], ["O", 0.3218, 0.3718, 0.8569], ["O", 0.0187, 0.0863, 0.8501], ["O", 0.499, 0.3157, 0.9075], ["Ga", 0.2667, 0.0019, 0.6756], ["B", 0.535, 0.0359, 0.674], ["B", 0.1553, 0.6666, 0.7719], ["O", 0.2738, 0.8745, 0.7068], ["O", 0.8346, 0.7977, 0.8496], ["O", 0.9723, 0.5669, 0.8948], ["O", 0.173, 0.3022, 0.804], ["O", 0.5005, 0.6966, 0.8607], ["O", 0.7803, 0.8088, 0.6984], ["O", 0.3371, 0.1653, 0.9638], ["Ga", 0.2276, 0.5128, 0.9355], ["O", 0.9805, 0.0314, 0.645], ["O", 0.8353, 0.0116, 0.7407], ["Ga", 0.7895, 0.654, 0.6842], ["O", 0.1248, 0.6227, 0.7419], ["Ga", 0.5634, 0.2103, 0.7671], ["O", 0.1764, 0.5454, 0.8517], ["Ga", 0.2758, 0.4903, 0.7928], ["Ga", 0.0385, 0.182, 0.7745], ["O", 0.0114, 0.0108, 0.9628], ["O", 0.834, 0.6722, 0.9617], ["O", 0.5769, 0.9696, 0.9151]]}, "definitions": "The barrier for holes is the channel's valence edge less the insulator's, and that for electrons is the insulator's conduction edge less the channel's. By our own rule, the glass's valence edge passes over one filled level for every 20 anions, which in oxides usually puts it 0.2 to 0.7 eV under the highest, and with nitrogen can put it further. Its conduction edge passes over up to as many empty levels that are spread over fewer than ten atoms.", "run_times": ["r²SCAN and HSE06 on the channel's crystal (8 atoms): 8 s on 16 vCPUs (Intel Xeon).", "melt, quench and vibrations of the glass with PET-MAD, 6 runs (125 atoms): 2,130 to 3,550 s each on 4 vCPUs (AMD EPYC).", "r²SCAN relaxation of the glass in the DFT code, 6 runs (125 atoms): 171 to 814 s each on 16 vCPUs (AMD EPYC, Intel Xeon).", "levels of the glass in the DFT code, once with HSE06 and twice with dielectric-dependent PBE0, 6 runs (125 atoms): 427 to 790 s each on 16 vCPUs (AMD EPYC, Intel Xeon).", "melt and quench of the insulator on the channel with PET-MAD, 10 runs (300 atoms): 989 to 1,889 s each on 16 vCPUs (AMD EPYC).", "r²SCAN relaxation of the stack in the DFT code, 10 runs (396 atoms): 195 to 596 s each on 16 vCPUs (AMD EPYC, Intel Xeon)."]}